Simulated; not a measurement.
{"formula": "Sc3ZrSb4", "space_group": "Cmmm", "property": "surface energy and work function", "of": {"face": "(0 1 0)", "terminations": ["ScZrSb2, with Sc2Sb2 at 2.92 Å beneath it as cut", "Sc2Sb2, with ScZrSb2 at 2.92 Å beneath it as cut"]}, "method": {"name": "r²SCAN+rVV10 on a slab", "program": "dft", "known_error": "In our r²SCAN tests, work functions were 0.2 eV too low on average and up to 0.7 (37 faces of 16 crystals), and five elements' mean surface energies within 21% of measurement; compounds' are untested."}, "notes": ["The surface stress is rough: in our test on one face of a metal, it went from 0.8 to 1.9 N/m with the mesh and the thickness.", "The cut breaks 8.8 Sc–Sb (2.92 Å) and 2.9 Zr–Sb (2.93 Å) bonds per nm², for the two new faces together.", "The slab's two sides differ, so its energy and stress are their means, and any pair of numbers is in the order of the terminations.", "The slab is bare and stoichiometric. A learned potential (PET-OMat) chose its cut and starting positions, from which r²SCAN+rVV10 relaxed it, with its middle held. A reconstruction may have been missed, and no other thickness was tried.", "The values leave out spin–orbit coupling."], "structure": {"cell": {"a": 8.275, "b": 11.688, "c": 4.126}, "sites": [["Sc", "2a", 0, 0, 0], ["Sc", "4f", 0.25, 0.25, 0.5], ["Zr", "2b", 0.5, 0, 0], ["Sb", "4h", 0.2491, 0, 0.5], ["Sb", "4i", 0, 0.2495, 0]], "relaxed_in": "r²SCAN+rVV10", "starting_structure": "a calculated one from the Alexandria database", "slab": {"atoms": 24, "thickness_A": 17.5, "surface_cell": {"a": 4.13, "b": 8.28, "gamma": 90.0}}}, "values": {"mean_surface_energy_J_per_m2": 0.76, "work_function_eV": [3.89, 4.01], "mean_tensile_surface_stress_averaged_over_directions_N_per_m": 1.5, "outer_atoms_move_out_from_slab_middle_A": [{"Sc": -0.13, "Zr": -0.22, "Sb": 0.17}, {"Sb": 0.12, "Sc": -0.13}]}, "ground_state": {"method": "r²SCAN+rVV10", "program": "dft", "energy_above_hull_meV_per_atom": 18, "magnetic_order": "none"}, "run_times": {"this_property": ["The learned potential PET-OMat, first guess at the structure, which DFT may not use (8 atoms): 6 s on 4 vCPUs (AMD EPYC).", "The learned potential PET-OMat, screening and relaxations of candidate slabs, 3 runs (at most 112 atoms): from 23 s (1 face) to 1.9 min (13 faces) on 16 vCPUs, summing to 2.8 min.", "r²SCAN+rVV10 relaxation in a fixed cell, 3 runs (cell with vacuum): from 22 s (32 atoms, 25 k-points, 4 steps) to 55 s (24 atoms, 45 k-points, 4 steps) on 16 vCPUs, summing to 2.0 min.", "r²SCAN+rVV10 single point, 6 runs: from 15 s (8 atoms, 1,127 k-points) to 87 s (32 atoms, 56 k-points, cell with vacuum) on 16 vCPUs, summing to 4.7 min.", "Together these used 2.5 vCPU-hours.", "These runs were for 3 cuts of its faces together."]}}